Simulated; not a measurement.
{"formula": "Ag2CrO4", "space_group": "Pnma", "property": "the gap in a hybrid made for molecules, with unscreened exchange at long range", "method": {"name": "a long-range corrected hybrid, starting from the crystal as relaxed in r²SCAN", "program": "dft", "settings": {"hybrid": "CAM-B3LYP"}, "run_in": "CAM-B3LYP", "as_run": ["The DFT code calculated the crystal as relaxed in r²SCAN, with no atom moved, in CAM-B3LYP, which has 19% exact exchange at short range and 65% at long range, with parameters fitted to molecules."], "in_general": "CAM-B3LYP (Yanai et al., 2004) and LC-ωPBE (Vydrov and Scuseria, 2006) lack a crystal's screening. Spin–orbit coupling and zero-point motion are left out. Allowing for those, in our tests CAM-B3LYP's gaps were 1 to 3 eV too wide in semiconductors and main-group oxides, and LC-ωPBE's 4 to 5, reaching 5 and 7 with partly filled d shells. CAM-B3LYP was within about 1 eV in alkali halides and alkaline-earth fluorides. The DFT code gives the levels and the moments. Our own scripts find the band edges, taking levels between the k-mesh's points from a like hybrid of shorter range."}, "notes": ["The DFT code calculated the crystal as relaxed in r²SCAN, with no atom moved, in CAM-B3LYP, which has 19% exact exchange at short range and 65% at long range, with parameters fitted to molecules."], "structure": {"cell": {"a": 10.028, "b": 6.942, "c": 5.51}, "sites": [["Ag", "4a", 0, 0, 0], ["Ag", "4c", 0.1355, 0.25, 0.5086], ["Cr", "4c", 0.3176, 0.25, 0.0223], ["O", "4c", 0.1534, 0.25, 0.0782], ["O", "4c", 0.3496, 0.25, 0.729], ["O", "8d", 0.1152, 0.5566, 0.6482]], "relaxed_in": "r²SCAN", "starting_structure": "a measured one from the Crystallography Open Database"}, "values": {"band_gap_by_CAM-B3LYP_in_eV": 5.43}, "notes_on_the_results": {"notes": ["Band gap (CAM-B3LYP): 5.43 eV, indirect, from Γ to the zone-boundary point k = (0, 0.5, 0.5). The least direct gap is 5.51 eV, at a point near k = (0, 0, 0.33). r²SCAN's own gap is 1.49 eV, and its least direct gap is 1.58 eV. Here k is in the reciprocal axes of the conventional cell."]}, "run_times": {"this_calculation": ["CAM-B3LYP single point (28 atoms, 54 k-points): 5.2 min on 16 vCPUs (Intel Xeon).", "The DFT code, double-range-separated hybrid single point with band energies (28 atoms, 54 k-points, bands at 7 k-points): 7.9 min on 16 vCPUs (AMD EPYC).", "Together these used 3.5 vCPU-hours."]}}